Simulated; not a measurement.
{"formula": "Ag3AuSe2", "space_group": "I4_132", "property": "point defect", "of": {"defect": "Au vacancy"}, "method": {"name": "HSE06 supercell at one k-point, with the atoms held where r²SCAN left them after a search in PBEsol, and corrected for its size", "program": "VASP 6.6.1, with our DFT code for the band gap and the permittivities, and pydefect 0.10.1 for the correction"}, "notes": ["The remaining notes are on the crystal's structure and ground state.", "r²SCAN puts Cu's and Ag's filled d levels too high, so such a compound's gap is typically 0.6 to 1.1 eV too narrow, and can close."], "caution": "Some of these results are doubtful; see the notes after them.", "structure": {"cell": {"a": 10.036}, "sites": [["Ag", "24f", 0.3708, 0, 0.25], ["Au", "8a", 0.125, 0.125, 0.125], ["Se", "16e", 0.2675, 0.2675, 0.2675]], "relaxed_in": "r²SCAN", "starting_structure": "a measured one from the Crystallography Open Database"}, "values": {"host_band_gap_eV": 0.89, "stable_charges": [0, -1], "transition_levels": [{"charges": "0/-1", "above_valence_band_eV": null, "below_conduction_band_eV": null}]}, "ground_state": {"method": "r²SCAN", "program": "our DFT code", "energy_above_hull_meV_per_atom": 0, "magnetic_order": "none"}, "notes_on_the_results": {"notes": ["Charges from +1 to −1 were calculated, in a supercell of 48 atoms whose images lie 10.0 Å apart. There, at one mean-value k-point, away from Γ, VASP relaxed seven defect structures with PBEsol, and then, with r²SCAN, the best at each charge that the defect held. A relaxation stops, often at its first step in the second functional, once it is predicted to gain under 4 meV more in the first or 8 meV in the second, and that gain is counted. One that runs out of steps may have up to 50 meV left. The size correction (after Kumagai and Oba) uses a static permittivity of 21, from our DFT code's perturbation theory with r²SCAN. That functional gives this crystal a direct gap of only 0.43 eV, so the permittivity is a rough one, from a coarse k-mesh that avoids the points of high symmetry.", "VASP then ran HSE06 on two of the defect's structures and on the perfect cell, with the atoms held. Those are the states that were stable in r²SCAN or might become so, and the hybrid hasn't tested any other charge. The valence-band top is the perfect cell's highest level, moved by r²SCAN's step from its k-point to the true top, and the gap of 0.9 eV is HSE06's by our DFT code. These values leave out spin–orbit coupling, which widens the ground state's gap by 0.02 eV.", "A carrier is widely spread in the hybrid. In so small a cell its exchange with itself and the size correction then make its level too deep, so that isn't settled. In our tests such acceptors came out 0.15 to 0.35 eV deeper than measured.", "As the Fermi level rises through the gap, the defect's charge goes from 0 to −1. (0/−1) isn't settled, and came out 0.04 eV above the valence-band top and 0.85 eV below the conduction-band bottom. No positive state was found to be stable in the gap.", "Counting from the valence-band top, the study from r²SCAN's energies, in the same gap, has (0/−1) shallow, about 0.035 eV from the valence-band top by a hydrogen-like model.", "At a charge of −1, its 2 nearest Se (at first 2.48 Å away) move about 0.15 Å outwards. At a charge of 0, with one unpaired electron, its 2 nearest Se (at first 2.48 Å away) move about 0.2 Å outwards.", "At a charge of 0 a carrier has a wide orbital, which in so small a cell gains up to 0.13 eV too much by exchange with itself, so it may be bound that much less.", "The remaining notes are on the crystal's structure and ground state.", "The ground state's band edges weren't searched for again with spin–orbit coupling, so its gap with that may be too wide."], "on_the_method": {"known_error": "This sort of defect wasn't checked systematically, but donors' levels deeper than 0.1 eV were 0.3 eV from measured ones on average, and anion vacancies' 0.5 eV."}}, "run_times": {"this_property": ["Our DFT code, HSE06 single point, 2 runs (24 atoms, 3×3×3 k-mesh): 1.7 min each on 16 vCPUs (AMD EPYC).", "Our DFT code, r²SCAN single point with band energies (24 atoms, 32 k-points, bands at 4 k-points): 22 s on 4 vCPUs (AMD EPYC).", "Our DFT code, r²SCAN DFPT permittivity and Born charges with their ground state (24 atoms, 3×3×3 k-mesh): 12 min on 16 vCPUs (AMD EPYC).", "Our DFT code, r²SCAN DFPT Γ-point phonons with their ground state (24 atoms, 3×3×3 k-mesh): 35 min on 16 vCPUs (AMD EPYC).", "pydefect, finite-size charge corrections, 7 runs: 2 to 4 s each on 4 vCPUs, summing to 16 s.", "Its runs, timed or not, include those on the perfect crystal, and the semilocal search for the defect's structures."]}}